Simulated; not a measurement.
{"formula": "CrSnS3", "space_group": "R-3", "property": "lattice thermal conductivity", "of": {"temperature_K": 600}, "method": {"name": "the phonons' Boltzmann equation by relaxation times, with three-phonon and isotope scattering but none by spins, and wave-like tunnelling between branches, on forces from r²SCAN+rVV10", "program": "The DFT code and phono3py 4.13, with our own scripts for the force constants", "known_error": "In our tests near 300 K, some in PBEsol, crystals that were too anharmonic for this method or had imaginary modes came out at 0.3 to 4 times the measured value."}, "notes": ["The crystal is taken as perfectly ordered, and any mixing of its elements on one kind of site, as in a solid solution, would usually lower the conductivity, and greatly if their masses differ widely.", "The forces are those of the antiferromagnetic state that was calculated, at 0 K. Heat that the spins carry is left out, and so is their scattering of phonons. That scattering would lower the lattice's part, above all where the spins are disordered. In our test at 300 K, MnF₂, MnO and MnTe, and NiO and Fe₂O₃ with a U, came out at 0.7 to 1.4 times their measured conductivities, but Cr₂O₃ at 3.4 times.", "An element's sites are numbered in the order in which the structure lists them.", "Wavevectors q are in the reciprocal axes of the conventional cell.", "The values leave out spin–orbit coupling.", "The remaining notes are on the crystal's structure and ground state.", "Without a U, the gap in r²SCAN+rVV10 of a compound with moments on an open d shell can be several times too narrow.", "r²SCAN+rVV10 can choose the wrong magnetic order, or give one to a crystal that really has none."], "caution": "Some of these results are doubtful; see the notes after them.", "values": {"conductivity_W_per_m_K": null}, "structure": {"cell": {"a": 6.187, "c": 37.921}, "sites": [["Cr", "6c", 0, 0, 0.0899], ["Cr", "6c", 0, 0, 0.424], ["Sn", "6c", 0, 0, 0.2319], ["Sn", "6c", 0, 0, 0.3219], ["S", "18f", 0, 0.3405, 0.7215], ["S", "18f", 0.0016, 0.6339, 0.7933]], "relaxed_in": "r²SCAN+rVV10", "starting_structure": "a guess, made by putting other elements into a structure that a learned potential had relaxed, and scaling its cell"}, "ground_state": {"method": "r²SCAN+rVV10", "program": "dft", "energy_above_hull_meV_per_atom": 65, "magnetic_order": "antiferromagnetic", "kind_of_order_is_decided_in_this_method": false}, "notes_on_the_results": {"notes": ["The conductivity isn't settled, since the fitted force constants give imaginary phonons, among them one of 10i cm⁻¹ at q = (1/4, −1/12, 4/3) (in the Brillouin zone of R-3), moving the atoms mostly along c, with 62% of its kinetic energy on Sn (41% on Sn2 and 21% on Sn1), 27% on S (14% on S1 and 12% on S2) and 12% on Cr, which may be the fit's error or a real instability.", "With the imaginary modes simply left out, phono3py gives 0.58 W/(m K) at 600 K, as a mean over directions, with principal values from 0.34 to 0.70. That is by relaxation times and tunnelling, and without four-phonon scattering. It may be far off, and counts as no value. In our test in DFT, five real crystals with modes of up to 110i cm⁻¹ came out at 0.3 to 1.9 times their measured conductivities.", "Its harmonic spectrum, by frozen waves, leaves it unsettled whether any mode is imaginary.", "The remaining notes are on the crystal's structure and ground state.", "The crystal's relaxation began in space group R-3 with 10 atoms in the primitive cell, and didn't keep that symmetry.", "The magnetic order is undecided, since the lowest states are too close to rank with confidence.", "The pattern of the opposed spins is in doubt, since the order that was lowest in rougher runs seems to lack a change of structure by which the ground state gained."]}, "run_times": {"this_property": ["Drawing of randomly displaced supercells: 3 s on 4 vCPUs (AMD EPYC).", "r²SCAN+rVV10 single point, 40 runs (spin-polarised): from 48 s (120 atoms, 3 k-points) to 3.0 min (200 atoms, 4 k-points) on 16 vCPUs (AMD EPYC), summing to 79 min.", "PBEsol+U single point, 7 runs (40 atoms, spin-polarised): from 9 s (16 k-points) to 37 s (128 k-points) on 16 vCPUs (AMD EPYC), summing to 2.3 min.", "PBEsol+U search for the lowest filling of the orbitals (40 atoms, 16 k-points, spin-polarised, light settings): 14 s on 16 vCPUs (AMD EPYC).", "PBEsol+U relaxation, 2 runs (40 atoms, spin-polarised): 24 s (25 k-points, 9 steps) and 24 s (64 k-points, 2 steps) on 16 vCPUs (AMD EPYC).", "PBEsol+U single point with band energies, 3 runs (40 atoms, 64 k-points, spin-polarised): from 32 s (bands at 19 k-points) to 94 s (bands at 54 k-points) on 16 vCPUs (AMD EPYC), summing to 2.7 min.", "phono3py, harmonic phonons, after a fit of force constants to given forces (20 atoms, 441 q-points): 2.8 min on 16 vCPUs (AMD EPYC).", "phono3py, phonon Boltzmann transport by relaxation times with three-phonon scattering, after a fit of force constants to given forces (20 atoms, 441 q-points): 11 min on 16 vCPUs (AMD EPYC).", "Together these used 26 vCPU-hours."]}}